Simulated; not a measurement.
{"title": "First ligand exchange, on hydroxylated wurtzite ZnO(10-10), with 3.0 terminal OH, 3.0 bridging OH and 3.0 H₂O per nm²: Hf(NEtMe)₄ binds at O–H and loses NEtMe as HNEtMe", "sort": "first ligand exchange", "process": "Steps of this sort occur in a precursor's half-cycle of atomic layer deposition. These molecules and this surface are one of many combinations that were calculated for comparison, and need not be a working process.", "equation": "O–H* + Hf(NEtMe)₄ → O–Hf(NEtMe)₃* + HNEtMe", "notation": "A star marks what is bound to the surface. NEtMe is ethylmethylamido.", "surface": "hydroxylated wurtzite ZnO(10-10), with 3.0 terminal OH, 3.0 bridging OH and 3.0 H₂O per nm²", "molecules": ["Hf(NEtMe)₄, tetrakis(ethylmethylamido)hafnium (TEMAH)", "HNEtMe, ethylmethylamine"], "series": [{"series": "on several surfaces: Hf(NEtMe)₄ binds at X–H and loses NEtMe as HNEtMe", "what_changes": "the surface", "here": "hydroxylated wurtzite ZnO(10-10), with 3.0 terminal OH, 3.0 bridging OH and 3.0 H₂O per nm²"}, {"series": "on hydroxylated wurtzite ZnO(10-10), with 3.0 terminal OH, 3.0 bridging OH and 3.0 H₂O per nm²: HfL₄ binds at O–H and loses L as HL", "what_changes": "the ligand L", "here": "NEtMe"}], "method": {"slab": "The slab was cut from the bulk crystal, with 4 bilayers, of which the lowest 2 are held. Water was partly split on it, at places that were sought with the learned potential PET-MAD and ranked in r²SCAN+rVV10. Its back has the same ending, which is held too. The cell has r²SCAN+rVV10's own lattice constants. For this record DFT relaxed all but the 88 held atoms of the slab's 176 (Zn₆₄H₃₂O₈₀), in a periodic cell of 12.90 by 10.39 Å at 90° (1.34 nm²) that is 32.5 Å high.", "dft": "Plane-wave PAW DFT in our DFT code, with a cutoff of 540 eV (around which the plane waves fade out), the Γ point alone, Gaussian smearing of 0.01 eV and a dipole correction. Each gas is one molecule in a box, at the same cutoff. Structures were converged on r²SCAN+rVV10's own forces, to 0.03 eV/Å unless a doubt says otherwise, by our optimiser, in which a learned potential only chooses the next point. Each energy is then a single point with a search for lower electronic states, magnetic ones included. The values in HSE06-D3(BJ), rev-vdW-DF2 and RPBE are such single points on r²SCAN+rVV10's structures, and not those methods' own minima or saddles. RPBE has no dispersion term, so can put a state that dispersion binds, as it does a large adsorbed molecule, far too high.", "search": "Paths were searched with the potential PET-MAD (PET-MAD-S 1.6, learned from r²SCAN without spin), with D3(BJ) added. From 30 choices of reacting atoms it relaxed 224 poses with the bonds half made, tried to climb from 32 of them to saddles, and drove the bonds from 20 other starts, and found 30 paths, repeats included. The choices were of these sorts: at an OH bonded to one Zn, with that group's own hydrogen; at an OH₂ bonded to one Zn, with that group's own hydrogen; at an OH bonded to three Zn, with that group's own hydrogen; at an OH₂ bonded to one Zn, with the proton of a neighbour, an OH bonded to one Zn; at an OH bonded to three Zn, with the proton of a neighbour, an OH bonded to one Zn; at an OH bonded to one Zn, with the proton of a neighbour, an OH bonded to three Zn; at an OH bonded to one Zn, with the proton of a neighbour, an OH₂ bonded to one Zn; at an OH₂ bonded to one Zn, with that group's own hydrogen, from a start that also touches an O atom bonded to three Zn; and 4 more. A second learned potential made 192 further searches for saddles and relaxed 200 poses of the adsorbed gas. 2 of the lowest paths were then tried in DFT. Each saddle has a negative curvature in DFT, and was followed down on both sides. A lower path, or another reaction altogether, may exist. Any barrier between the gas and the path's start wasn't searched for in DFT.", "zero_point_terms": "They are harmonic, from the vibrations of 19 atoms at and around the reacting bonds, with all the others held. Each is for r²SCAN+rVV10's own states, and needn't suit a method whose value is between others. None is given for a value whose free molecule isn't wholly among those atoms.", "warnings": "The optimiser's points go through the program's interface for dynamics, which can warn of a trajectory's energy whenever the search jumps to an unrelated structure. A real change of electronic state at a given structure shows against its single point, and is then listed as a doubt."}, "known_errors": ["This sort of step missed our check against measurements. Against 4 measured apparent activation energies, of silanes with silica's OH and of water with Al–CH₃, with zero-point terms added, r²SCAN+rVV10 was off by 0.27 eV on average (31% of their mean size), and too low in 2. On the same structures the error was 0.26 eV (30%) in HSE06-D3(BJ), 0.28 eV (33%) in rev-vdW-DF2, 0.48 eV (56%) in RPBE. Of 5 differences over 0.3 eV between those cases, r²SCAN+rVV10 had the right sign in 3, and was off by 0.45 eV (55%) on average. One reference was measured in supercritical CO₂, and one is our slope through two measured rates. No barrier of a metal precursor, or on a nitride, was checked. As a rough test of energies, one molecule's ligand exchanges in r²SCAN+rVV10 released this share of a whole cycle's measured heat, which includes the film's condensation: 72% for Al₂O₃.", "In 97 random steps of this kind, searched with one potential, a second search with twice the tries found a path more than 0.1 eV lower, or one with no barrier, in 16, where barriers averaged 0.9 eV. Three slower ones hadn't ended, and neither search can find a mechanism that wasn't among its routes.", "On our structures, mostly of non-metals, VASP's single points repeated 133 of r²SCAN+rVV10's barriers to 0.008 eV on average (1% of their mean size), and 159 reaction energies to 0.012 eV (1%). A finer k-mesh moved such values by under 0.01 eV on average (under 1%), and by 0.17 eV at most.", "Energies are electronic ones, extrapolated to no smearing, with no zero-point, thermal or entropy terms and no spin–orbit coupling. They hold for this slab and coverage, and the slab's size wasn't varied for this case."], "doubts": ["Some of these results are doubtful; see the notes after them."], "reacting_bonds": {"site_and_mechanism": "at an OH bonded to one Zn, with the proton of a neighbour, an OH₂ bonded to one Zn", "bonds_to_form": ["H169–N192", "Hf177–O164"], "bonds_to_break": ["O162–H169"], "bonds_free_to_break_or_stay": ["Hf177–N192"]}, "outcome": "One saddle was found on the path.", "values": [{"quantity": "barrier", "definition": "The energy of the saddle less that of intermediate 1.", "eV": {"r²SCAN+rVV10": 0.02, "HSE06-D3(BJ)": 0.03, "rev-vdW-DF2": 0.02, "RPBE": 0.0}, "agreement": "The slab's 3 methods with dispersion span 0.01 eV.", "zero_point_term_to_add_eV": {"r²SCAN+rVV10": -0.07}}, {"quantity": "saddle's energy from the gas", "definition": "The energy of the saddle less that of the reactants apart. It's negative where the saddle lies below the gas's level.", "eV": {"r²SCAN+rVV10": -1.52, "HSE06-D3(BJ)": -1.38, "rev-vdW-DF2": -1.08, "RPBE": 1.32}, "agreement": "The slab's 3 methods with dispersion agree on the sign, and span 0.44 eV, or 29% of r²SCAN+rVV10's value. RPBE, without dispersion, has the opposite sign to r²SCAN+rVV10."}, {"quantity": "reverse barrier", "definition": "The energy of the saddle less that of the path's end.", "eV": {"r²SCAN+rVV10": 0.17, "HSE06-D3(BJ)": 0.2, "rev-vdW-DF2": 0.19, "RPBE": 0.36}, "agreement": "The slab's 3 methods with dispersion span 0.03 eV, or 18% of r²SCAN+rVV10's value.", "zero_point_term_to_add_eV": {"r²SCAN+rVV10": -0.14}}, {"quantity": "largest rise", "definition": "Each method's own largest rise from one state to a later one, between the reactants and the products, among the states that it calculated. In r²SCAN+rVV10 it's from intermediate 1 to the saddle.", "eV": {"r²SCAN+rVV10": 0.02, "HSE06-D3(BJ)": 0.03, "rev-vdW-DF2": 0.02, "RPBE": 1.32}, "agreement": "The slab's 3 methods with dispersion span 0.01 eV.", "zero_point_term_to_add_eV": {"r²SCAN+rVV10": -0.07}}, {"quantity": "adsorption energy", "definition": "The energy of intermediate 1 less that of the reactants apart. It's negative where the gas binds, before it reacts. Only places near the reacting sites were searched.", "eV": {"r²SCAN+rVV10": -1.54, "HSE06-D3(BJ)": -1.4, "rev-vdW-DF2": -1.1, "RPBE": 1.32}, "agreement": "The slab's 3 methods with dispersion agree on the sign, and span 0.44 eV, or 29% of r²SCAN+rVV10's value. RPBE, without dispersion, has the opposite sign to r²SCAN+rVV10."}, {"quantity": "reaction energy", "definition": "The energy of the products apart less that of the reactants apart. It's negative where the step releases energy. The surface after was relaxed from this path's end, and may not be in its lowest form.", "eV": {"r²SCAN+rVV10": -1.85, "HSE06-D3(BJ)": -1.88, "rev-vdW-DF2": -1.52, "RPBE": -0.25}, "agreement": "The slab's 3 methods with dispersion agree on the sign, and span 0.36 eV, or 19% of r²SCAN+rVV10's value. RPBE, without dispersion, has the same sign as r²SCAN+rVV10."}, {"quantity": "reaction energy to the lowest product found", "definition": "The same equation's energy, to the lowest product of a separate search over sites and conformers, which a learned potential proposed and DFT relaxed. No path to that product was calculated. This case's series take this value. Its route or site, before it relaxed: at an OH₂ bonded to one Zn, with that group's own hydrogen. In it O162 is bonded to H159, Zn141 and Hf177; Hf177 is bonded to N216, N192, N204, O162 and O164.", "eV": {"r²SCAN+rVV10": -1.9, "HSE06-D3(BJ)": -1.95, "rev-vdW-DF2": -1.58, "RPBE": -0.4}, "agreement": "The slab's 3 methods with dispersion agree on the sign, and span 0.37 eV, or 19% of r²SCAN+rVV10's value. RPBE, without dispersion, has the same sign as r²SCAN+rVV10."}, {"quantity": "reaction energy before anything leaves", "definition": "The energy of the path's end less that of the reactants apart.", "eV": {"r²SCAN+rVV10": -1.69, "HSE06-D3(BJ)": -1.57, "rev-vdW-DF2": -1.28, "RPBE": 0.96}, "agreement": "The slab's 3 methods with dispersion agree on the sign, and span 0.41 eV, or 24% of r²SCAN+rVV10's value. RPBE, without dispersion, has the opposite sign to r²SCAN+rVV10."}, {"quantity": "desorption energy of what leaves", "definition": "The energy of the products apart less that of the path's end. It includes the surface's relaxation afterwards, and no barrier to it was searched for.", "eV": {"r²SCAN+rVV10": -0.16, "HSE06-D3(BJ)": -0.31, "rev-vdW-DF2": -0.25, "RPBE": -1.21}, "agreement": "The slab's 3 methods with dispersion agree on the sign, and span 0.15 eV, or 94% of r²SCAN+rVV10's value. RPBE, without dispersion, has the same sign as r²SCAN+rVV10."}], "notes": ["Where two minima follow each other on the path, the saddle between them wasn't located. They can differ in conformation or in bonding.", "In the potential, 1 of the 30 paths that were found reached the product with no saddle.", "DFT's first path had no barrier, and ended on the surface, before anything left, at -2.04 eV from the reactants apart in r²SCAN+rVV10. It then tried the proposed paths whose products the potential put lower. This record gives the second path. The first's last energy is -1.18 eV.", "No rate is given, since the barrier or the vibrations that were calculated don't support one."], "states": {"about": "All of these are r²SCAN+rVV10's, unless a key names another method. An atom's number is its place in the cell, and a bonded neighbour is any atom within about 1.3 times the sum of the covalent radii, which at a saddle can be a mere contact. Energies count from the surface before the step, with any arriving gas far away. An imaginary wavenumber is from DFT's curvature along a direction that the optimiser's model gave, so its size is a lower limit. Stiff vibrations are the harmonic ones above 1300 cm⁻¹, of the atoms around the reacting bonds alone. A slab's gap and edges are those of the whole thin slab at its k-points, surface states and underside included, so they aren't the material's own. Where a molecule has no bound empty level, its LUMO is a state of its box. The dipole is the whole cell's, and is positive where its positive end is on top.", "in_order": [{"state": "the surface before the step", "is": "a minimum", "lengths_Å": {"O162–H169": 1.0}, "stiff_vibrations_per_cm": [1700, 3004, 3072, 3839], "bonded_neighbours_Å": {"O162": "H169 1.00, H159 1.00, Zn141 2.02", "O164": "H173 0.96, Zn149 1.93", "H169": "O162 1.00"}, "bader_charges_e": {"O162": -1.26, "O164": -1.25, "H169": 0.64}, "gap_eV": {"r²SCAN+rVV10": 1.8, "HSE06-D3(BJ)": 3.14}, "band_edges_from_the_vacuum_eV": {"r²SCAN+rVV10": {"highest_filled": -5.87, "lowest_empty": -4.07}, "HSE06-D3(BJ)": {"highest_filled": -6.81, "lowest_empty": -3.67}}, "dipole_e_Å": -0.04}, {"state": "the arriving gas", "is": "a molecule of HfC₁₂H₃₂N₄", "lengths_Å": {"Hf177–N192": 2.03}, "bonded_neighbours_Å": {"Hf177": "N192 2.03, N180 2.04, N216 2.05, N204 2.05", "N192": "C191 1.45, C193 1.45, Hf177 2.03"}, "bader_charges_e": {"Hf177": 2.41, "N192": -1.27}, "homo_lumo_gap_eV": {"r²SCAN+rVV10": 4.32, "HSE06-D3(BJ)": 4.78}}, {"state": "the path's start", "is": "a minimum", "energy_eV": -0.97, "lengths_Å": {"H169–N192": 3.25, "Hf177–O164": 3.77, "O162–H169": 1.01, "Hf177–N192": 2.05}}, {"state": "intermediate 1", "is": "a minimum", "energy_eV": -1.54, "lengths_Å": {"H169–N192": 1.64, "Hf177–O164": 2.23, "O162–H169": 1.04, "Hf177–N192": 2.13}, "bonded_neighbours_Å": {"O162": "H159 0.99, H169 1.04, Zn141 1.97", "O164": "H173 0.97, Zn149 1.92, Hf177 2.23", "H169": "O162 1.04", "Hf177": "N180 2.07, N216 2.07, N204 2.08, N192 2.13, O164 2.23", "N192": "C193 1.47, C191 1.47, Hf177 2.13"}, "bader_charges_e": {"O162": -1.28, "O164": -1.29, "H169": 0.61, "Hf177": 2.49, "N192": -1.25}, "gap_eV": {"r²SCAN+rVV10": 0.25, "HSE06-D3(BJ)": 1.0}, "dipole_e_Å": -0.05}, {"state": "the saddle", "is": "a saddle", "energy_eV": -1.52, "lengths_Å": {"H169–N192": 1.38, "Hf177–O164": 2.23, "O162–H169": 1.15, "Hf177–N192": 2.18}, "angles_deg": {"O162–H169–N192": 169, "Hf177–N192–H169": 103, "N192–Hf177–O164": 88}, "imaginary_wavenumber_per_cm": 410, "bonded_neighbours_Å": {"O162": "H159 0.98, H169 1.15, Zn141 1.94", "O164": "H173 0.97, Zn149 1.93, Hf177 2.23", "H169": "O162 1.15", "Hf177": "N180 2.06, N216 2.06, N204 2.08, N192 2.18, O164 2.23", "N192": "C193 1.47, C191 1.48, Hf177 2.18"}, "bader_charges_e": {"O162": -1.27, "O164": -1.29, "H169": 0.58, "Hf177": 2.49, "N192": -1.23}, "gap_eV": {"r²SCAN+rVV10": 0.38, "HSE06-D3(BJ)": 1.26}, "dipole_e_Å": 0.04}, {"state": "the path's end", "is": "a minimum", "energy_eV": -1.69, "lengths_Å": {"H169–N192": 1.07, "Hf177–O164": 2.22, "O162–H169": 1.61, "Hf177–N192": 2.28}, "bonded_neighbours_Å": {"O162": "H159 0.97, Zn141 1.90", "O164": "H173 0.97, Zn149 1.94, Hf177 2.22", "H169": "N192 1.07", "Hf177": "N216 2.04, N180 2.05, N204 2.07, N192 2.28, O164 2.22", "N192": "H169 1.07, C193 1.48, C191 1.49, Hf177 2.28"}, "bader_charges_e": {"O162": -1.27, "O164": -1.29, "H169": 0.5, "Hf177": 2.48, "N192": -1.2}, "gap_eV": {"r²SCAN+rVV10": 0.72, "HSE06-D3(BJ)": 1.67}, "dipole_e_Å": 0.26}, {"state": "the surface after the step", "is": "a minimum", "lengths_Å": {"Hf177–O164": 2.26}, "stiff_vibrations_per_cm": [3115, 3726], "bonded_neighbours_Å": {"O162": "H159 1.00, Zn141 1.95, Hf177 2.09", "O164": "H173 0.97, Zn149 1.96, Hf177 2.26", "Hf177": "N216 2.03, N204 2.05, N180 2.08, O162 2.09, O164 2.26, C203 2.84"}, "bader_charges_e": {"O162": -1.31, "O164": -1.27, "Hf177": 2.51}, "gap_eV": {"r²SCAN+rVV10": 0.28, "HSE06-D3(BJ)": 1.23}, "band_edges_from_the_vacuum_eV": {"r²SCAN+rVV10": {"highest_filled": -4.41, "lowest_empty": -4.13}, "HSE06-D3(BJ)": {"highest_filled": -5.0, "lowest_empty": -3.78}}, "dipole_e_Å": -0.09, "other_bonds_since_the_reactants": "O162–Hf177 formed"}, {"state": "the leaving gas", "is": "a molecule of C₃H₉N", "lengths_Å": {"H169–N192": 1.01}, "bonded_neighbours_Å": {"H169": "N192 1.01", "N192": "H169 1.01, C193 1.45, C191 1.45"}, "bader_charges_e": {"H169": 0.33, "N192": -1.03}, "homo_lumo_gap_eV": {"r²SCAN+rVV10": 5.15, "HSE06-D3(BJ)": 5.6}}]}, "structures": {"about": "Positions in Å of the reacting groups and the atoms that hold them, with the vacuum along +z. The slab is periodic in its plane, so two bonded atoms may be printed a cell apart. The minima and saddles are r²SCAN+rVV10's.", "the path's start": "Zn141 4.82 7.83 17.68; Zn149 1.62 7.70 17.78; H159 4.79 5.70 18.84; O162 4.63 6.60 19.27; O164 2.02 6.52 19.23; H169 3.63 6.59 19.42; H173 1.62 6.47 20.11; Hf177 2.12 7.02 22.96; C178 -0.86 9.33 21.39; C179 -0.01 9.36 22.65; N180 0.38 8.04 23.13; C181 -0.68 7.37 23.86; H182 -0.31 8.87 20.56; H183 -1.77 8.74 21.53; H184 -1.15 10.34 21.09; H185 -0.54 9.89 23.45; H186 0.90 9.94 22.45; H187 -0.34 6.40 24.25; H188 -1.02 7.97 24.73; H189 -1.56 7.17 23.24; C190 6.00 8.37 21.70; C191 4.85 8.65 22.68; N192 3.54 8.28 22.20; C193 3.11 9.07 21.06; H194 5.88 8.95 20.78; H195 6.02 7.32 21.43; H196 6.95 8.66 22.15; H197 5.04 8.10 23.61; H198 4.86 9.72 22.94; H199 3.12 10.15 21.29; H200 2.08 8.82 20.77; H201 3.73 8.92 20.16; C202 4.22 7.30 26.49; C203 2.88 7.41 25.77; N204 2.63 6.34 24.81; C205 2.52 5.03 25.40; H206 5.05 7.23 25.78; H207 4.26 6.42 27.13; H208 4.39 8.17 27.13; H209 2.07 7.45 26.51; H210 2.85 8.37 25.23; H211 2.18 4.31 24.65; H212 1.79 5.02 26.23; H213 3.47 4.66 25.81; C214 4.04 4.64 21.94; C215 2.63 4.31 21.49; N216 1.65 5.32 21.86; C217 0.31 4.88 21.51; H218 4.73 3.87 21.60; H219 4.11 4.69 23.03; H220 4.37 5.59 21.53; H221 2.32 3.34 21.91; H222 2.62 4.17 20.39; H223 0.02 3.97 22.07; H224 0.23 4.63 20.44; H225 -0.43 5.66 21.71", "the saddle": "Zn141 4.84 7.85 17.71; Zn149 1.62 7.73 17.76; H159 4.80 5.86 19.06; O162 4.88 6.80 19.34; O164 1.30 7.30 19.61; H169 4.30 7.08 20.30; H173 0.34 7.36 19.76; Hf177 1.87 6.53 21.62; C178 -1.37 9.34 21.35; C179 -0.09 8.89 22.04; N180 0.10 7.46 22.13; C181 -0.91 6.80 22.93; H182 -1.40 9.02 20.31; H183 -2.25 8.92 21.85; H184 -1.46 10.43 21.37; H185 -0.06 9.33 23.05; H186 0.77 9.32 21.49; H187 -0.57 5.81 23.24; H188 -1.14 7.37 23.85; H189 -1.86 6.66 22.39; C190 6.19 7.59 22.01; C191 4.74 7.55 22.49; N192 3.73 7.64 21.41; C193 3.62 9.04 20.95; H194 6.40 8.46 21.38; H195 6.43 6.69 21.45; H196 6.86 7.64 22.88; H197 4.58 6.62 23.03; H198 4.57 8.36 23.20; H199 3.30 9.70 21.76; H200 2.91 9.11 20.14; H201 4.59 9.41 20.59; C202 3.15 6.89 25.67; C203 2.09 6.96 24.57; N204 2.15 5.89 23.58; C205 2.01 4.59 24.18; H206 4.15 6.83 25.25; H207 3.00 6.01 26.31; H208 3.09 7.77 26.31; H209 1.09 6.98 25.05; H210 2.19 7.92 24.06; H211 1.87 3.83 23.40; H212 1.14 4.54 24.85; H213 2.88 4.29 24.78; C214 4.20 4.13 21.46; C215 2.89 3.64 20.87; N216 1.81 4.61 20.90; C217 0.49 4.00 20.81; H218 4.96 3.36 21.34; H219 4.10 4.35 22.53; H220 4.56 5.02 20.96; H221 2.58 2.72 21.41; H222 3.08 3.32 19.84; H223 0.32 3.26 21.60; H224 0.30 3.49 19.85; H225 -0.29 4.77 20.90", "the path's end": "Zn141 4.86 7.84 17.79; Zn149 1.62 7.74 17.77; H159 4.89 5.93 19.11; O162 4.93 6.86 19.41; O164 1.22 7.32 19.63; H169 4.00 7.48 20.57; H173 0.25 7.27 19.68; Hf177 1.68 6.60 21.68; C178 -1.88 9.13 21.39; C179 -0.48 8.85 21.92; N180 -0.14 7.44 22.10; C181 -1.05 6.74 22.98; H182 -2.00 8.77 20.37; H183 -2.65 8.67 22.01; H184 -2.06 10.21 21.38; H185 -0.38 9.37 22.89; H186 0.25 9.30 21.25; H187 -0.60 5.81 23.32; H188 -1.29 7.34 23.88; H189 -2.00 6.49 22.49; C190 5.89 8.55 22.04; C191 4.59 7.89 22.47; N192 3.53 7.91 21.43; C193 3.15 9.30 21.09; H194 5.81 9.63 21.97; H195 6.20 8.16 21.06; H196 6.67 8.32 22.77; H197 4.76 6.84 22.73; H198 4.19 8.37 23.36; H199 2.70 9.78 21.96; H200 2.43 9.29 20.28; H201 4.02 9.88 20.78; C202 3.02 7.31 25.70; C203 1.94 7.27 24.61; N204 2.05 6.16 23.67; C205 2.02 4.88 24.34; H206 4.02 7.24 25.27; H207 2.90 6.48 26.40; H208 2.95 8.23 26.27; H209 0.95 7.25 25.11; H210 1.97 8.21 24.05; H211 1.89 4.08 23.62; H212 1.18 4.82 25.06; H213 2.93 4.67 24.91; C214 4.03 4.35 21.51; C215 2.73 3.74 21.02; N216 1.60 4.66 21.07; C217 0.32 4.00 20.89; H218 4.85 3.65 21.35; H219 3.99 4.60 22.57; H220 4.28 5.26 20.94; H221 2.50 2.84 21.62; H222 2.88 3.38 19.99; H223 0.16 3.21 21.65; H224 0.22 3.51 19.91; H225 -0.50 4.72 20.96"}, "notes_on_the_results": {"doubts": ["What leaves is still bonded at the path's end (Hf177–N192), yet its leaving costs little or nothing. The surface's rearrangement afterwards probably hides that cost, so the desorption energy and the largest rise may be far too low.", "One of the potential's lowest adsorbed complexes reacted as DFT relaxed it, by this step or another, so there may be a way with no barrier, or a deeper well before the saddle."]}, "run_times": ["search for the step's paths with the learned potential PET-MAD and D3(BJ) (225 atoms): 10,884 s on 16 vCPUs (AMD EPYC).", "first guesses at the step's saddles with the learned potential PET-MAD and D3(BJ) (225 atoms): 1,548 s on 16 vCPUs (AMD EPYC).", "searches for saddles and their ends with a learned potential, and not DFT, 3 runs (225 atoms): 42 to 467 s each on one shared H100.", "turning groups about their bonds, with no energies: 5 s on 4 vCPUs (AMD EPYC).", "relaxations with a learned potential, and not DFT, 2 runs (212 to 225 atoms): 43 to 105 s each on one shared H100.", "checks of the proposed structures with the learned potential PET-MAD and D3(BJ), 2 runs (225 atoms): 115 to 1,170 s each on 8 vCPUs (AMD EPYC).", "r²SCAN+rVV10 relaxation in our DFT code, with the learned potential PET-MAD choosing the steps, 20 runs (176 to 225 atoms): 60 to 803 s each on 16 vCPUs (AMD EPYC, Intel Xeon).", "r²SCAN+rVV10 single point in our DFT code, with a search for lower electronic states, 26 runs (176 to 225 atoms): 91 to 705 s each on 16 vCPUs (AMD EPYC, AMD EPYC 9755, AMD EPYC 9R45, Intel Xeon, Intel Xeon 6975P-C).", "r²SCAN+rVV10 relaxation of a molecule in our DFT code, with the learned potential PET-MAD choosing the steps (49 atoms): 60 s on 16 vCPUs (AMD EPYC).", "r²SCAN+rVV10 single point of a molecule in our DFT code, with a search for lower electronic states (49 atoms): 68 s on 16 vCPUs (AMD EPYC).", "r²SCAN+rVV10 search for saddles and their ends in our DFT code, with the learned potential PET-MAD choosing the steps, 2 runs (225 atoms): 880 to 5,442 s each on 16 vCPUs (AMD EPYC, Intel Xeon).", "search for the lowest product with the learned potential PET-MAD and D3(BJ) (225 atoms): 1,222 s on 16 vCPUs (Intel Xeon).", "r²SCAN+rVV10 relaxation of a molecule in our DFT code, with the learned potential PET-MAD choosing the steps, 4 runs (13 atoms): 30 to 73 s each on 8 vCPUs (AMD EPYC, Intel Xeon).", "r²SCAN+rVV10 single point of a molecule in our DFT code, with a search for lower electronic states, 4 runs (13 atoms): 27 to 43 s each on 8 vCPUs (AMD EPYC, AMD EPYC 9755).", "rev-vdW-DF2 single point in our DFT code, with a search for lower electronic states, 4 runs (176 to 212 atoms): 49 to 101 s each on 16 vCPUs (AMD EPYC, Intel Xeon).", "RPBE single point in our DFT code, with a search for lower electronic states, 4 runs (176 to 212 atoms): 50 to 198 s each on 16 vCPUs (AMD EPYC, Intel Xeon).", "HSE06-D3(BJ) single point in our DFT code, with a search for lower electronic states, 2 runs (176 to 212 atoms): 403 to 482 s each on 16 vCPUs (AMD EPYC, Intel Xeon).", "rev-vdW-DF2 single point of a molecule in our DFT code, with a search for lower electronic states (49 atoms): 34 s on 16 vCPUs (AMD EPYC).", "RPBE single point of a molecule in our DFT code, with a search for lower electronic states (49 atoms): 22 s on 16 vCPUs (AMD EPYC).", "HSE06-D3(BJ) single point of a molecule in our DFT code, with a search for lower electronic states (49 atoms): 12 s on one H200.", "rev-vdW-DF2 single point of a molecule in our DFT code, with a search for lower electronic states, 2 runs (13 atoms): 27 to 39 s each on 8 vCPUs (AMD EPYC, Intel Xeon).", "RPBE single point of a molecule in our DFT code, with a search for lower electronic states, 2 runs (13 atoms): 16 to 20 s each on 8 vCPUs (AMD EPYC, Intel Xeon).", "HSE06-D3(BJ) single point of a molecule in our DFT code, with a search for lower electronic states, 2 runs (13 atoms): 33 s each on 8 vCPUs (AMD EPYC, Intel Xeon).", "rev-vdW-DF2 single points on 3 structures in our DFT code, with a search for lower electronic states (225 atoms): 834 s on 16 vCPUs (Intel Xeon).", "RPBE single points on 3 structures in our DFT code, with a search for lower electronic states (225 atoms): 246 s on 16 vCPUs (Intel Xeon).", "HSE06-D3(BJ) single points on 3 structures in our DFT code, with a search for lower electronic states (225 atoms): 2,388 s on 16 vCPUs (Intel Xeon).", "r²SCAN+rVV10 force constants by finite differences in our DFT code, 11 runs (49 to 225 atoms): 527 to 2,784 s each on 16 vCPUs (AMD EPYC, Intel Xeon).", "r²SCAN+rVV10 force constants by finite differences in our DFT code, 2 runs (13 atoms): 217 to 264 s each on 8 vCPUs (AMD EPYC).", "HSE06-D3(BJ) single point in our DFT code, with a search for lower electronic states, 2 runs (176 to 212 atoms): 20 to 21 s each on one H100.", "rev-vdW-DF2 single points on 4 structures in our DFT code, with a search for lower electronic states (225 atoms): 559 s on 16 vCPUs (AMD EPYC).", "RPBE single points on 4 structures in our DFT code, with a search for lower electronic states (225 atoms): 489 s on 16 vCPUs (Intel Xeon).", "HSE06-D3(BJ) single points on 4 structures in our DFT code, with a search for lower electronic states (225 atoms): 100 s on one H100."]}